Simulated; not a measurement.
{"property": "adsorption energy", "adsorbate": "Ta(NtBu)(NEt2)3", "adsorbate_name": "(tert-butylimido)tris(diethylamido)tantalum", "adsorbate_formula": "C16H39N4Ta", "surface": "bare hexagonal La₂O₃(0001)", "series": ["Adsorption of compounds of Ta on bare hexagonal La₂O₃(0001), changing the ligands", "Adsorption of Ta(NtBu)(NEt2)3 on bare oxides, changing the oxide"], "definition": "The energy of the slab with one adsorbate, less those of the relaxed clean slab and the free adsorbate, so that a negative one means binding. It has no zero-point, thermal or spin–orbit term.", "method": "Plane-wave PAW DFT, with a dipole correction and Gaussian smearing of 0.01 eV, extrapolated to none. r²SCAN+rVV10 relaxed the slabs at a cutoff of 570 eV with the Γ point. rev-vdW-DF2, RPBE-D3, HSE06-D3 and ωB97M-V are self-consistent single points on those structures, at 510 eV (570 for ωB97M-V). D3 is the dftd3 library's, with zero damping for RPBE and Becke–Johnson damping for HSE06. The free adsorbate is in a box, at Γ, relaxed from a conformer that the learned potential OrbMol chose. The DFT code's cutoffs are the middle of a smooth edge, and its single points have its search for lower electronic states. The slab's runs have no spin, and that with the adsorbate was tested for a magnetic state.", "slab": "The slab was cut from the bulk crystal, with 2 layers of five planes, of which the lowest is held. Its back is bare and relaxed. Its pattern was then repeated in a wider cell. Its cell has 72 O and 48 La, and one adsorbate on one side, which is 0.62 per nm².", "search": "The learned potential PET-MAD with D3 and another learned potential proposed poses from 240 starts and 48 further moves. DFT took a few steps in 10 trials, and went on to relax 4. The search was for the whole molecule, and didn't look for its reactions, whose products may lie much lower. Starts were put in contact, so a barrier may lie between the gas and a structure here.", "known_errors": "Against 25 measured energies of small molecules on bare MgO, TiO₂ and ZnO, r²SCAN+rVV10 passed our check. It missed them by 0.12 eV on average (20% of their mean), always binding too strongly, and changes between like cases by 0.08 eV (23%). The other methods' errors in the energies were 9% in rev-vdW-DF2, 17% in RPBE-D3, 24% in HSE06-D3 and 19% in ωB97M-V. None of those adsorbates had Ta, so this case counts as unchecked. In 76 adsorptions of molecules on silicon and, less often, its oxide and nitride, mostly weak ones, the mean differences from our values corrected to CCSD(T) were 8% (0.05 eV) for r²SCAN+rVV10, 10% for rev-vdW-DF2, 12% for ωB97M-V, 15% for RPBE-D3 and 17% for HSE06-D3. In 70 random cases, two searches that were at least as thorough as this one differed by over 0.05 eV in five (by up to 1.2 eV, or about 50%), and in a sixth only one of them found a minimum with the molecule whole. So a lower structure is missed in a few per cent or more. In 25 cases, 1.3 to 2 times the area moved the energy by 0.02 eV on average (1%), and 0.19 at most. In 27 cases on nine crystalline faces, a slab half as thick again moved it by 0.01 eV on average (1%) and 0.08 at most, but on rutile TiO₂(110) the thickness moved it by up to 0.3 eV (12%).", "notes": ["Relaxed again without the slab, the molecule ended 0.05 eV below its first form in r²SCAN+rVV10, and the energies count from that lower one, which needn't be the lower in the other functionals."], "adsorption_energy_eV": {"r²SCAN+rVV10": -1.9, "rev-vdW-DF2": -1.26, "RPBE-D3": -1.12, "HSE06-D3": -2.5, "ωB97M-V": -1.99}, "agreement": "The 5 functionals agree on the sign. They span 1.38 eV, or 73% of r²SCAN+rVV10's value.", "log10_of_the_desorption_rate_per_s": {"about": "Only an estimate, which takes the binding energy for the barrier. Its prefactor of 1e16 per second is assumed, and could be off by two or three powers of ten. Each 0.1 eV of error in the energy is about another, and r²SCAN+rVV10 mostly binds too strongly, so the true rate is probably higher, and may lie outside the range. A reaction may come first.", "150 °C": {"r²SCAN+rVV10": -7, "range_over_the_functionals": [-14, 3]}, "300 °C": {"r²SCAN+rVV10": -1, "range_over_the_functionals": [-6, 6]}}, "in_r²SCAN+rVV10": {"geometry": {"about": "A bond here is a distance within 0.4 Å of the sum of two covalent radii, or 0.3 Å with H.", "binding": "Its Ta is bonded to 1 O of the surface; 3 of its N are each bonded to 1 La of the surface.", "bonds_to_the_surface": {"adsorbate Ta (which had bonds to 4 N) to surface O (which had bonds to 3 La)": {"ang": [2.0], "bond_index_ICOBI": [0.73]}, "adsorbate N (which had bonds to 2 C and 1 Ta) to surface La (which had bonds to 6 O)": {"ang": [2.72, 3.14], "bond_index_ICOBI": [0.31, 0.15]}, "adsorbate N (which had bonds to 1 C and 1 Ta) to surface La (which had bonds to 6 O)": {"ang": [2.94], "bond_index_ICOBI": [0.24]}}, "height_of_its_lowest_N_over_the_outermost_O_ang": 2.24, "its_most_changed_bonds_free_and_adsorbed_ang": {"Ta–N": [[1.998, 2.161], [1.997, 2.097], [1.998, 2.081], [1.772, 1.836]], "C–N": [[1.433, 1.457], [1.459, 1.474], [1.458, 1.47], [1.458, 1.469]], "C–H": [[1.099, 1.085], [1.1, 1.092], [1.1, 1.105], [1.099, 1.103]]}, "largest_move_in_the_slab_but_for_H_ang": {"O": 0.59}, "shortest_distance_to_its_periodic_images_ang": 3.68}, "parts_of_the_energy_eV": {"straining_the_slab": 0.86, "straining_the_adsorbate": 2.54, "between_its_periodic_images_without_the_slab": -0.04, "joining_the_two_in_those_shapes": -5.26}, "rVV10's_term_within_the_whole_eV": -1.42, "bader_charges_e": {"net_on_the_adsorbate's_atoms": -0.18, "at_its_closest_bonds_before_and_after": {"adsorbate Ta (which had bonds to 4 N)": [2.5, 2.63], "surface O (which had bonds to 3 La)": [-1.38, -1.35], "adsorbate N (which had bonds to 1 C and 1 Ta)": [-1.31, -1.36], "adsorbate N (which had bonds to 2 C and 1 Ta)": [-1.25, -1.22]}}, "dipole_of_the_free_adsorbate_debye": 1.52, "shift_of_the_vacuum_level_on_adsorption_eV": -0.38, "other_relaxed_structures": [{"binding": "Its Ta is bonded to 1 O of the surface; 2 of its N are each bonded to 1 La of the surface; 1 of its H is bonded to 1 La of the surface.", "closest_bonds": ["adsorbate Ta (which had bonds to 4 N) to surface O (which had bonds to 3 La), 2.06 Å", "adsorbate N (which had bonds to 1 C and 1 Ta) to surface La (which had bonds to 6 O), 2.71 Å"], "energy_from_the_same_zero_eV": -1.75}, {"binding": "Its Ta is bonded to 1 O of the surface; 2 of its N are each bonded to 1 La of the surface; 2 of its H are each bonded to 1 La of the surface; 2 of its C are each bonded to 1 La of the surface.", "closest_bonds": ["adsorbate Ta (which had bonds to 4 N) to surface O (which had bonds to 3 La), 2.20 Å", "adsorbate N (which had bonds to 2 C and 1 Ta) to surface La (which had bonds to 6 O), 2.72 Å"], "energy_from_the_same_zero_eV": -1.67}, {"binding": "Its H is near enough to the surface's La for a long or partial bond.", "closest_bonds": ["adsorbate H (which had bonds to 1 C) to surface La (which had bonds to 6 O), 2.78 Å"], "energy_from_the_same_zero_eV": -1.32}], "structure": {"about": "In Å, from the slab's nearest atom, with z along the outward normal.", "cell_ang": [[13.609, 0.0, 0.0], [-6.805, 11.786, 0.0], [0.0, 0.0, 34.0]], "adsorbate": ["Ta -0.12 0.17 1.99", "C -3.87 1.46 2.20", "C -2.56 2.18 2.54", "C -2.60 3.61 1.98", "C -2.46 2.27 4.07", "N -1.43 1.45 1.97", "H -4.00 1.46 1.12", "H -4.73 1.97 2.65", "H -3.84 0.43 2.57", "H -3.44 4.17 2.39", "H -2.70 3.59 0.89", "H -1.67 4.14 2.21", "H -1.59 2.86 4.37", "H -2.38 1.27 4.49", "H -3.35 2.75 4.47", "C -2.45 -3.75 2.22", "C -1.94 -2.34 2.52", "N -0.77 -1.88 1.75", "C 0.53 -2.57 1.78", "C 0.63 -4.05 2.11", "H -1.89 -4.54 2.73", "H -2.43 -3.96 1.15", "H -3.49 -3.84 2.54", "H -1.81 -2.23 3.61", "H -2.74 -1.65 2.25", "H 1.25 -2.06 2.44", "H 0.97 -2.41 0.78", "H 0.32 -4.26 3.13", "H 1.68 -4.36 2.02", "H 0.04 -4.66 1.43", "C 4.28 0.75 2.02", "C 2.90 0.45 2.61", "N 1.76 1.09 1.93", "C 1.91 2.54 1.80", "C 2.01 3.35 3.09", "H 5.04 0.23 2.60", "H 4.52 1.82 2.04", "H 4.36 0.39 0.99", "H 2.92 0.70 3.68", "H 2.76 -0.63 2.55", "H 2.81 2.75 1.21", "H 1.04 2.91 1.24", "H 2.80 2.99 3.75", "H 2.24 4.39 2.84", "H 1.07 3.34 3.65", "C -0.29 0.79 6.21", "C 0.40 0.81 4.85", "N 0.15 -0.36 3.99", "C 0.36 -1.59 4.73", "C 1.79 -1.83 5.22", "H 0.20 0.10 6.90", "H -1.34 0.50 6.13", "H -0.24 1.78 6.66", "H 1.47 0.95 5.02", "H 0.07 1.69 4.30", "H -0.31 -1.63 5.60", "H 0.07 -2.44 4.11", "H 1.84 -2.75 5.79", "H 2.49 -1.91 4.39", "H 2.13 -1.02 5.87"], "nearest_atoms_of_the_slab": ["O 0.00 0.00 0.00", "O -3.53 2.01 -1.01", "O -0.12 4.01 -0.45", "O 3.36 2.06 -1.01", "O -0.09 -3.95 -1.01", "O 3.35 -1.93 -0.31", "La 2.26 -3.84 -1.11", "O -3.54 -5.92 -0.36", "La -1.27 -1.94 -0.92", "O -3.55 -1.93 -0.36", "La 2.10 4.03 -1.14", "La -4.65 -0.06 -1.12", "O 6.77 0.03 -0.37", "La -4.69 4.08 -1.05", "La -1.21 2.00 -0.91", "O -3.53 6.00 -0.37", "La 5.70 2.01 -1.04", "La 2.23 0.03 -0.99", "La -4.65 -3.92 -1.00", "La -1.30 -5.96 -1.06", "La 5.60 -1.92 -1.00", "O 1.17 -1.67 -2.45", "La -1.27 5.96 -1.02", "O -2.32 4.16 -2.58", "O 4.54 -0.14 -2.54", "O -0.09 -7.81 -0.28", "O -2.58 -3.91 -2.55", "O 0.77 1.88 -2.41"]}}, "orbital_levels_from_the_vacuum_eV": {"about": "A thin slab's edges differ from a thick crystal's, and may be those of either face. An empty level within 1.2 eV of the vacuum is left out.", "r²SCAN+rVV10": {"clean_slab_over_the_whole_zone": {"highest_filled": -5.74, "lowest_empty": -1.34}, "free_adsorbate": {"highest_filled": -4.56}, "clean_slab_on_the_mesh": {"highest_filled": -5.8, "lowest_empty": -1.34}, "with_the_adsorbate_on_the_mesh": {"highest_filled": -4.52, "shares_of_those_on_the_adsorbate": [0.97]}}, "HSE06": {"clean_slab_over_the_whole_zone": {"highest_filled": -6.36}, "free_adsorbate": {"highest_filled": -5.17}, "clean_slab_on_the_mesh": {"highest_filled": -6.44}, "with_the_adsorbate_on_the_mesh": {"highest_filled": -5.09, "shares_of_those_on_the_adsorbate": [0.97]}}}, "runs_below": "They are those on the slab with its adsorbate, and any that ran out of memory. The references' had like inputs, and are left out with their warnings. The first steps were stopped after six on purpose, which the DFT code can call a failure.", "run_times": ["relaxations with a learned potential, and not DFT (180 atoms): 47 s on one shared H100.", "search for poses with the learned potential PET-MAD-S 1.6.0 and D3 (180 atoms): 3,571 s on 16 vCPUs (AMD EPYC).", "r²SCAN+rVV10 first steps from several poses in the DFT code, 3 runs (180 atoms): 443 to 1,696 s each on 8 vCPUs (AMD EPYC, Intel Xeon).", "r²SCAN+rVV10 relaxation, 4 runs (180 atoms): 534 to 1,213 s each on 8 vCPUs (Intel Xeon).", "r²SCAN+rVV10 single point, 4 runs (180 atoms): 348 to 385 s each on 16 vCPUs (AMD EPYC, Intel Xeon).", "run in the DFT code that needed more memory, 5 runs: 147 to 1,659 s each on 8 vCPUs (AMD EPYC, Intel Xeon).", "rev-vdW-DF2 and RPBE single points (180 atoms): 100 s on 8 vCPUs (AMD EPYC).", "HSE06 single point (180 atoms): 603 s on 16 vCPUs (Intel Xeon).", "ωB97M-V single point (180 atoms): 3,793 s on 16 vCPUs (Intel Xeon)."]}